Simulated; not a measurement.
{"formula": "LaSc2Ru", "space_group": "P4/mmm", "property": "electric field gradients and quadrupole couplings", "method": {"name": "r²SCAN", "program": "dft", "known_error": "In our tests on 74 crystals, 83 quadrupole couplings of various elements lay typically 10% from the measured ones, and within 25% four times in five, though small ones can be far off."}, "notes": ["The gradients are for atoms at rest. Vzz is the tensor's principal value of largest size. A coupling is the size of eQVzz/h, for the isotope's tabulated quadrupole moment Q (Stone, IAEA, INDC(NDS)-0833, 2021)."], "caution": "Some of these results are doubtful; see the notes after them.", "structure": {"cell": {"a": 3.273, "c": 8.835}, "sites": [["La", "1a", 0, 0, 0], ["Sc", "2h", 0.5, 0.5, 0.33], ["Ru", "1b", 0, 0, 0.5]], "relaxed_in": "r²SCAN", "starting_structure": "a calculated one from the Alexandria database"}, "values": {"sites": {"La": {"Vzz_1e21_V_per_m2": -18.3, "asymmetry": 0.0, "isotope": "139La", "quadrupole_coupling_size_MHz": 91.2, "highest_NQR_line_MHz": 19.5}, "Sc": {"Vzz_1e21_V_per_m2": 0.14, "asymmetry": 0.0, "Vzz_axis": "along c (towards a neighbouring Sc)", "isotope": "45Sc", "quadrupole_coupling_size_MHz": 0.761, "highest_NQR_line_MHz": 0.163}, "Ru": {"Vzz_1e21_V_per_m2": 6.44, "asymmetry": 0.0, "isotope": "101Ru", "quadrupole_coupling_size_MHz": 71.6, "highest_NQR_line_MHz": 21.5}}}, "ground_state": {"method": "r²SCAN", "program": "dft", "energy_above_hull_meV_per_atom": 41, "magnetic_order": "none"}, "notes_on_the_results": {"notes": ["At Sc, a coarser mesh of k-points changes the gradient by 6%.", "At La and Ru, a coarser mesh of k-points may change the gradient by up to a quarter, or by 0.04 × 10²¹ V/m² where it is small."]}, "run_times": {"this_property": ["r²SCAN single point with electric field gradients (4 atoms, 10,368 k-points): 15 s on 16 vCPUs (AMD EPYC).", "r²SCAN single point with electric field gradients (4 atoms, 4,056 k-points): 30 s on 4 vCPUs (AMD EPYC).", "Together these used 6.0 vCPU-minutes."]}}